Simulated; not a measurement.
{"formula": "Ti5Co4Al", "space_group": "P4/mmm", "property": "magnetic moments under pressure", "method": {"name": "r²SCAN, from cells of slightly less and more volume with the shape and atoms relaxed, at 0 K", "program": "dft", "known_error": "In our tests of r²SCAN on three strongly magnetic metals, the net moment's fall with pressure was within 12% of the measured one in two of them, but three times too small in YFe₂, and in 29 crystals whose d ln m/d ln V was 1 or more, another meta-GGA found no magnetic order in half, and typically differed by a factor of two in the rest."}, "notes": ["The remaining notes are on the crystal's structure and ground state.", "r²SCAN puts the magnetic metals Cr, Fe and Co too low in energy beside many of their compounds, so one that has been made can seem unstable, most of all where that element is among its competing phases.", "r²SCAN can give a metal moments that are too large, or that the real one lacks, and can choose the wrong order."], "values": {"log_moment_slope_with_log_volume": 1.48, "hydrostatic_bulk_modulus_GPa": 150}, "structure": {"cell": {"a": 2.994, "c": 15.502}, "sites": [["Ti", "1a", 0, 0, 0], ["Ti", "2g", 0, 0, 0.1925], ["Ti", "2g", 0, 0, 0.3848], ["Co", "2h", 0.5, 0.5, 0.0955], ["Co", "2h", 0.5, 0.5, 0.2878], ["Al", "1d", 0.5, 0.5, 0.5]], "relaxed_in": "r²SCAN", "starting_structure": "a calculated one from the Alexandria database"}, "ground_state": {"method": "r²SCAN", "program": "dft", "energy_above_hull_meV_per_atom": 28, "magnetic_order": "ferromagnetic"}, "notes_on_the_results": {"notes": ["With 2% less and more volume (steps of 0.02 in ln V), and the shape and atoms relaxed, in the same magnetic order, the pressure changes by +3.12 and −2.87 GPa, which is a bulk modulus of 150 GPa. Each 1% of volume changes a by 0.33% and c by 0.35%.", "The integral of the spin density's size, which is 0.83 μB per atom, changes by −2.96% when squeezed and by +2.97% when stretched, so d ln m/d ln V is 1.48. The net moment changes by −0.023 and +0.024 μB per formula unit."]}, "run_times": {"this_property": ["r²SCAN relaxation in a fixed cell, 5 runs (10 atoms, 676 k-points, spin-polarised): from 13 s (1 step) to 46 s (4 steps) on 16 vCPUs (Intel Xeon), summing to 2.2 min."]}}